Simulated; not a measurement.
{"material": "amorphous Zr₀.₇Nb₀.₃O₁.₃₁N₀.₅₆ on 4H-SiC", "family": "amorphous insulators on GaN and silicon carbide", "design": {"channel": "4H-SiC", "host": "Zr", "guest": "Nb", "share": 0.3, "nitrogen": 0.3}, "what": "one cell of amorphous Zr₀.₇Nb₀.₃O₁.₃₁N₀.₅₆", "formula": "Nb11Zr26N21O48", "method": "Quenched from the melt with the learned potential PET-MAD, which also gave the vibrations, and relaxed with its cell in r²SCAN (our DFT code). The gap with vibrations is from one snapshot, so its difference from the gap at rest is noisy. A gap is at Γ. It passes over one filled level for every 20 anions, and up to as many empty ones that are spread over fewer than ten atoms. The optical permittivity is from r²SCAN in VASP.", "check_against_measurements": {"summary": "Barriers for holes were compared with 18 photoemission values from three groups, mostly of simple oxides on GaN. A change of insulator within one group's values was 0.63 eV off, against 1.03 eV for predicting no change, but among the metal oxides alone it was hardly better than predicting no change. Barriers for electrons failed the same check (1.6 eV off, no better than no change), and oxynitrides, the interface's own dipole and the other properties are unchecked.", "properties": {"barrier for holes": {"bar": "missed, with an error in a change of 0.63 eV, where 0.5 was allowed and predicting no change gives 1.03", "least_change_taken_as_resolved": "0.65 eV"}}, "failed": {"barrier for electrons": "an error in a change of 1.63 eV, against a bar of 0.50 and 1.60 for predicting no change"}}, "known_limit": "Against 12 measured cases on GaN and SiC, ten of this method's conduction edges were within about 0.8 eV, as often high as low. MgO's was about 3 eV too low, and that of an oxide of Al and Ti 1.5 eV too high. So a change in the barrier for electrons between insulators was no better than predicting none.", "caveats": ["By our own rule, a cell is partly crystallised if its cations' strongest Bragg peak is over half a perfect crystal's. Glassy ones have 0.15 to 0.4 of it, and some lie between.", "The hybrid's gaps of these glasses can miss those of real films by about 2 eV either way. Silica's is 9.9 eV against a measured 8.9 (Afanas'ev and Stesmans, 2000), and MgO's barriers on GaN are 2.3 eV for holes and 0.1 for electrons, against a measured 1.2 and 2.8 (Supardan and colleagues, 2019)."], "quench_ps": 13.8, "partly_crystallised": false, "density_g_cm3": 5.205, "optical_permittivity_zz": 5.836, "gap_ev": {"r2scan": 2.567, "hse06": 3.341, "dielectric_dependent_pbe0": 3.5, "dielectric_dependent_pbe0_with_vibrations": 3.438}, "cations": {"Nb": {"anions_around": 5.727, "median_bond_angstrom": 2.019}, "Zr": {"anions_around": 6.346, "median_bond_angstrom": 2.152}}, "largest_force_left_ev_angstrom": 0.057, "structure_from_learned_potential": {"lattice_angstrom": [[11.282, 0.0, 0.0], [0.0, 11.282, 0.0], [0.0, 0.0, 11.282]], "sites_fractional": [["Nb", 0.5553, 0.1494, 0.3131], ["O", 0.1391, 0.8107, 0.9913], ["O", 0.7286, 0.9451, 0.9496], ["Nb", 0.8957, 0.9197, 0.9674], ["O", 0.2353, 0.8744, 0.4364], ["O", 0.1161, 0.4391, 0.4597], ["N", 0.8693, 0.16, 0.5902], ["Zr", 0.0023, 0.1005, 0.1737], ["O", 0.6857, 0.0042, 0.6795], ["O", 0.9839, 0.9276, 0.1058], ["O", 0.2621, 0.4435, 0.8454], ["O", 0.1527, 0.0107, 0.2616], ["O", 0.8951, 0.7575, 0.7205], ["N", 0.9886, 0.9673, 0.8349], ["Zr", 0.1136, 0.1164, 0.8586], ["Nb", 0.6269, 0.157, 0.6391], ["Zr", 0.054, 0.5887, 0.5353], ["O", 0.4214, 0.6245, 0.7069], ["Nb", 0.6241, 0.4365, 0.9987], ["Zr", 0.7615, 0.8455, 0.6431], ["N", 0.7466, 0.559, 0.694], ["Nb", 0.3933, 0.0562, 0.7981], ["Zr", 0.6649, 0.1097, 0.0139], ["O", 0.6593, 0.9497, 0.3708], ["O", 0.9042, 0.4545, 0.8745], ["O", 0.5611, 0.5113, 0.5244], ["O", 0.9686, 0.279, 0.1663], ["Zr", 0.2667, 0.7079, 0.3615], ["N", 0.3359, 0.4003, 0.6104], ["O", 0.3011, 0.6291, 0.0636], ["N", 0.5469, 0.5217, 0.1365], ["O", 0.1103, 0.5903, 0.9374], ["Zr", 0.2709, 0.0567, 0.4419], ["Zr", 0.1041, 0.6562, 0.1135], ["N", 0.309, 0.2041, 0.8719], ["Zr", 0.2316, 0.265, 0.0279], ["O", 0.3627, 0.8911, 0.0715], ["N", 0.4699, 0.1784, 0.6951], ["N", 0.0772, 0.3016, 0.9428], ["Zr", 0.5832, 0.5997, 0.7824], ["Nb", 0.3905, 0.5398, 0.5555], ["O", 0.3257, 0.0081, 0.6054], ["Nb", 0.8612, 0.2839, 0.6973], ["Zr", 0.0036, 0.0075, 0.633], ["Zr", 0.7556, 0.6206, 0.1444], ["Zr", 0.2461, 0.4118, 0.3295], ["O", 0.4277, 0.767, 0.5002], ["Zr", 0.0815, 0.4435, 0.8248], ["N", 0.7446, 0.1906, 0.2793], ["N", 0.7876, 0.4343, 0.1356], ["Zr", 0.3968, 0.3337, 0.7704], ["Zr", 0.3118, 0.8278, 0.6314], ["Zr", 0.5616, 0.8619, 0.907], ["O", 0.9296, 0.6529, 0.1544], ["Zr", 0.0476, 0.9023, 0.3851], ["O", 0.4735, 0.6966, 0.922], ["N", 0.667, 0.6411, 0.3226], ["O", 0.0638, 0.723, 0.4198], ["O", 0.9482, 0.2782, 0.3958], ["O", 0.9188, 0.0103, 0.3044], ["N", 0.6698, 0.7397, 0.5352], ["O", 0.0993, 0.1674, 0.6885], ["N", 0.5192, 0.0438, 0.9115], ["N", 0.0881, 0.06, 0.4834], ["N", 0.8868, 0.9192, 0.5211], ["O", 0.6642, 0.7697, 0.7931], ["N", 0.7117, 0.575, 0.9381], ["N", 0.1605, 0.0953, 0.0539], ["O", 0.4399, 0.8819, 0.7617], ["Zr", 0.312, 0.6118, 0.8872], ["N", 0.6913, 0.2821, 0.9719], ["O", 0.9072, 0.7554, 0.9357], ["Zr", 0.0706, 0.7785, 0.8095], ["O", 0.2754, 0.3552, 0.1688], ["O", 0.8845, 0.5685, 0.488], ["O", 0.235, 0.9882, 0.8359], ["O", 0.6947, 0.3067, 0.6927], ["O", 0.4244, 0.7588, 0.2727], ["O", 0.4223, 0.0563, 0.3454], ["O", 0.2305, 0.2415, 0.4173], ["O", 0.4952, 0.3022, 0.3005], ["O", 0.0409, 0.6015, 0.7204], ["O", 0.2409, 0.6455, 0.5422], ["O", 0.7186, 0.4197, 0.387], ["Nb", 0.8401, 0.6095, 0.8171], ["Zr", 0.0755, 0.2578, 0.5163], ["O", 0.1712, 0.7941, 0.2174], ["N", 0.3781, 0.5299, 0.3733], ["O", 0.5679, 0.0931, 0.154], ["N", 0.5082, 0.4496, 0.8678], ["Zr", 0.5493, 0.4741, 0.3163], ["O", 0.626, 0.7672, 0.0828], ["Zr", 0.5715, 0.7974, 0.3878], ["Nb", 0.209, 0.9256, 0.0962], ["Zr", 0.7964, 0.061, 0.4283], ["Nb", 0.8259, 0.3299, 0.2851], ["N", 0.6259, 0.1555, 0.4766], ["O", 0.0042, 0.3781, 0.657], ["O", 0.1704, 0.5684, 0.2601], ["O", 0.8641, 0.1124, 0.0423], ["Nb", 0.7206, 0.5847, 0.4916], ["O", 0.1161, 0.8586, 0.6509], ["O", 0.2436, 0.7357, 0.7846], ["Zr", 0.4672, 0.6896, 0.1146], ["Zr", 0.883, 0.3077, 0.0054], ["O", 0.8927, 0.2084, 0.8362]]}, "structure_after_r2scan": {"lattice_angstrom": [[11.154, 0.275, 0.178], [0.275, 10.905, 0.209], [0.178, 0.209, 11.701]], "sites_fractional": [["Nb", 0.5625, 0.1252, 0.3179], ["O", 0.1563, 0.8017, 0.9977], ["O", 0.7409, 0.9299, 0.9444], ["Nb", 0.9078, 0.9161, 0.9654], ["O", 0.2236, 0.8805, 0.4135], ["O", 0.0988, 0.4316, 0.4554], ["N", 0.8419, 0.2322, 0.5815], ["Zr", 0.9889, 0.0936, 0.1636], ["O", 0.7057, 0.0309, 0.6885], ["O", 0.9795, 0.9132, 0.1069], ["O", 0.2656, 0.4125, 0.8902], ["O", 0.1339, 0.018, 0.2499], ["O", 0.8978, 0.8015, 0.7137], ["N", 0.0091, 0.9634, 0.8406], ["Zr", 0.1371, 0.1024, 0.8446], ["Nb", 0.6404, 0.1881, 0.6359], ["Zr", 0.0404, 0.5817, 0.5431], ["O", 0.462, 0.6324, 0.68], ["Nb", 0.6185, 0.4464, 0.0066], ["Zr", 0.7505, 0.8656, 0.628], ["N", 0.7902, 0.5435, 0.6803], ["Nb", 0.4156, 0.0408, 0.8052], ["Zr", 0.6604, 0.0981, 0.0122], ["O", 0.6606, 0.9806, 0.3734], ["O", 0.9159, 0.4744, 0.8775], ["O", 0.576, 0.5052, 0.4949], ["O", 0.9696, 0.2794, 0.1407], ["Zr", 0.2548, 0.7017, 0.3718], ["N", 0.3494, 0.4064, 0.6434], ["O", 0.3076, 0.6146, 0.0917], ["N", 0.5535, 0.5228, 0.1539], ["O", 0.124, 0.5836, 0.9485], ["Zr", 0.2701, 0.0474, 0.4542], ["Zr", 0.1012, 0.6499, 0.125], ["N", 0.3149, 0.1806, 0.8763], ["Zr", 0.216, 0.2634, 0.0203], ["O", 0.3628, 0.8913, 0.0988], ["N", 0.4848, 0.1689, 0.7072], ["N", 0.0668, 0.2854, 0.9172], ["Zr", 0.606, 0.5475, 0.756], ["Nb", 0.3929, 0.5391, 0.5564], ["O", 0.3397, 0.9928, 0.5986], ["Nb", 0.8419, 0.3506, 0.6938], ["Zr", 0.0054, 0.9775, 0.6446], ["Zr", 0.7466, 0.6214, 0.1662], ["Zr", 0.2421, 0.3954, 0.3293], ["O", 0.4046, 0.7562, 0.4997], ["Zr", 0.0922, 0.4486, 0.8271], ["N", 0.731, 0.221, 0.2741], ["N", 0.7882, 0.4342, 0.1026], ["Zr", 0.4114, 0.3244, 0.7907], ["Zr", 0.3388, 0.8128, 0.6597], ["Zr", 0.5889, 0.8295, 0.9043], ["O", 0.9245, 0.6438, 0.1632], ["Zr", 0.0375, 0.9096, 0.3828], ["O", 0.4579, 0.7136, 0.9472], ["N", 0.6555, 0.6967, 0.3153], ["O", 0.062, 0.7255, 0.4335], ["O", 0.941, 0.2574, 0.3748], ["O", 0.9035, 0.0158, 0.2993], ["N", 0.6492, 0.7597, 0.5285], ["O", 0.0833, 0.1489, 0.6842], ["N", 0.5261, 0.014, 0.9242], ["N", 0.0756, 0.0571, 0.488], ["N", 0.8792, 0.9404, 0.5186], ["O", 0.6881, 0.7448, 0.7737], ["N", 0.7033, 0.5652, 0.9073], ["N", 0.1519, 0.0838, 0.0395], ["O", 0.4763, 0.8691, 0.7563], ["Zr", 0.3273, 0.5895, 0.9249], ["N", 0.667, 0.2801, 0.9771], ["O", 0.9277, 0.7461, 0.929], ["Zr", 0.0956, 0.7685, 0.8253], ["O", 0.2432, 0.3299, 0.1724], ["O", 0.8782, 0.5914, 0.4714], ["O", 0.2588, 0.959, 0.8142], ["O", 0.6467, 0.3586, 0.7049], ["O", 0.4124, 0.7607, 0.2845], ["O", 0.4325, 0.0202, 0.3602], ["O", 0.2258, 0.2351, 0.4353], ["O", 0.4685, 0.2831, 0.3127], ["O", 0.0339, 0.6142, 0.7315], ["O", 0.2307, 0.6206, 0.5467], ["O", 0.7377, 0.4768, 0.3217], ["Nb", 0.8444, 0.6325, 0.8022], ["Zr", 0.0553, 0.2534, 0.5209], ["O", 0.1548, 0.7885, 0.2241], ["N", 0.3727, 0.5139, 0.381], ["O", 0.5761, 0.0869, 0.1622], ["N", 0.4891, 0.4641, 0.8849], ["Zr", 0.5417, 0.4456, 0.3229], ["O", 0.6346, 0.7567, 0.0785], ["Zr", 0.5421, 0.8344, 0.392], ["Nb", 0.2036, 0.9206, 0.1058], ["Zr", 0.8161, 0.1116, 0.4299], ["Nb", 0.8348, 0.3425, 0.2537], ["N", 0.6273, 0.1786, 0.4806], ["O", 0.0139, 0.3914, 0.66], ["O", 0.1632, 0.5598, 0.27], ["O", 0.8578, 0.1074, 0.0271], ["Nb", 0.7119, 0.6169, 0.4574], ["O", 0.1372, 0.8456, 0.661], ["O", 0.2655, 0.6985, 0.7932], ["Zr", 0.4615, 0.7047, 0.1292], ["Zr", 0.8747, 0.3108, 0.9832], ["O", 0.8471, 0.2468, 0.8186]]}, "run_times": ["r²SCAN and HSE06 on the channel's crystal in our DFT code (8 atoms): 8 s on 16 vCPUs (Intel Xeon).", "melt, quench and vibrations of the glass with PET-MAD, 6 runs (106 atoms): 2,060 to 2,138 s each on 4 vCPUs (AMD EPYC).", "r²SCAN relaxation of the glass in our DFT code, 6 runs (106 atoms): 208 to 1,317 s each on 16 vCPUs (AMD EPYC, Intel Xeon).", "levels of the glass in our DFT code, once with HSE06 and twice with dielectric-dependent PBE0, 6 runs (106 atoms): 224 to 548 s each on 16 vCPUs (AMD EPYC, Intel Xeon).", "melt and quench of the insulator on the channel with PET-MAD, 10 runs (276 atoms): 1,220 to 1,739 s each on 16 vCPUs (AMD EPYC).", "r²SCAN relaxation of the stack in our DFT code, 10 runs (372 atoms): 211 to 527 s each on 16 vCPUs (AMD EPYC, Intel Xeon)."]}